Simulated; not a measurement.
{"formula": "Sc2RuGa2", "space_group": "C2/m", "property": "Bader charges", "method": {"name": "r²SCAN, with Bader's analysis of the density", "program": "our DFT code", "known_error": "In our tests on over 100 crystals, our DFT code's and VASP's mean charges of an element differed by 0.01 e in the median, and by about 0.3 e at most, in perchlorates, where our DFT code's match a calculation with all the electrons."}, "notes": ["Sites are numbered by element in the order of the structure's list, and are given only where an element's atoms differ by 0.05 e or more.", "A Bader charge is not an oxidation state: in a salt it's usually smaller, and in an alloy it also counts how the atoms share the space.", "Our own script averages the atoms' charges, and gives any maximum of the density on a bond between two like atoms of a non-metal or metalloid to those atoms.", "Electrons between the atoms, as in an electride, count as an atom's unless the density has a maximum there."], "values": {"mean_charges_e": {"Sc": 1.51, "Ru": -1.48, "Ga": -0.77}, "charges_of_unlike_sites_e": {"Ga1": -0.37, "Ga2": -1.16}, "mean_basin_volumes_Å3": {"Sc": 11.8, "Ru": 23.6, "Ga": 21.5}}, "structure": {"cell": {"a": 10.69, "b": 3.422, "c": 10.737, "beta": 112.99}, "sites": [["Sc", "4i", 0.0037, 0, 0.1781], ["Sc", "4i", 0.1958, 0, 0.6247], ["Ru", "4i", 0.3007, 0, 0.1798], ["Ga", "4i", 0.3621, 0, 0.9583], ["Ga", "4i", 0.4669, 0, 0.6035]], "relaxed_in": "r²SCAN", "starting_structure": "a calculated one from the Alexandria database"}, "ground_state": {"method": "r²SCAN", "program": "our DFT code", "energy_above_hull_meV_per_atom": 84, "magnetic_order": "none"}, "run_times": {"this_property": ["Our DFT code, r²SCAN single point with Bader charges (10 atoms, 480 k-points): 21 s on 16 vCPUs (Intel Xeon)."]}}